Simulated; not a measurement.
{"formula": "Zr5Al3", "space_group": "P6_3/mcm", "property": "surface energy and work function", "of": {"face": "(1 0 -1 0)", "terminations": ["Zr, with Zr at 0.68 Å and Al at 1.11 Å beneath it as cut", "ZrAl, with Zr at 1.73 Å beneath it as cut"]}, "method": {"name": "r²SCAN on a slab", "program": "dft", "known_error": "In our r²SCAN tests on four faces of Fe and Ni, work functions were 0.25 to 1.0 eV too low, and Fe's mean surface energy matched measurement; other magnets' are untested."}, "notes": ["The slab was started in the crystal's magnetic order, and no other was tried at the face.", "The surface stress is rough: in our test on one face of a metal, it went from 0.8 to 1.9 N/m with the mesh and the thickness.", "The cut breaks 25.9 Zr–Zr (3.42 to 3.52 Å) and 17.3 Zr–Al (2.85 to 2.92 Å) bonds per nm², for the two new faces together.", "The slab's two sides differ, so its energy and stress are their means, and any pair of numbers is in the order of the terminations.", "The slab is bare and stoichiometric. A learned potential (PET-OMat) chose its cut and starting positions, from which r²SCAN relaxed it, with its middle held. A reconstruction may have been missed, and no other thickness was tried.", "The remaining notes are on the crystal's structure and ground state.", "A real form can lie above another if it is made at high pressure or temperature. DFT can also misrank two forms, as r²SCAN puts rutile above anatase, and hcp Co above bcc."], "caution": "The crystal's structure or ground state is in some doubt; see the notes after the results.", "structure": {"cell": {"a": 8.322, "c": 5.56}, "sites": [["Zr", "4d", "1/3", "2/3", 0], ["Zr", "6g", 0.2395, 0, 0.25], ["Al", "6g", 0.6071, 0, 0.25]], "relaxed_in": "r²SCAN", "starting_structure": "a calculated one from the Materials Project", "slab": {"atoms": 64, "thickness_A": 14.4, "surface_cell": {"a": 8.32, "b": 11.12, "gamma": 90.0}}}, "values": {"mean_surface_energy_J_per_m2": 1.78, "work_function_eV": [3.46, 3.87], "mean_tensile_surface_stress_averaged_over_directions_N_per_m": 1.3, "outer_atoms_move_out_from_slab_middle_A": [{"Zr": -0.33}, {"Zr": -0.14, "Al": 0.07}]}, "measured": ["Measured on Zr5Al3 (phase not stated): work function 3 eV (1550 K, approximate)."], "ground_state": {"method": "r²SCAN", "program": "dft", "energy_above_hull_meV_per_atom": 61, "magnetic_order": "antiferromagnetic", "kind_of_order_is_decided_in_this_method": false}, "notes_on_the_results": {"notes": ["The remaining notes are on the crystal's structure and ground state.", "Another structure of this formula, one from the Materials Project in space group I4/mcm, lies 38 meV per atom below the crystal.", "The magnetic order is undecided, since the lowest states are too close to rank with confidence. Only some starts reach its moments, and DFT often gives such a metal moments that the real one lacks, so this one's may not be real."]}, "run_times": {"this_property": ["The learned potential PET-OMat, first guess at the structure, which DFT may not use (32 atoms): 8 s on 4 vCPUs (AMD EPYC).", "The learned potential PET-OMat, screening and relaxations of candidate slabs, 5 runs: from 73 s (at most 96 atoms, 1 face) to 5.7 min (at most 162 atoms, 6 faces) on 16 vCPUs (AMD EPYC), summing to 15 min.", "r²SCAN relaxation in a fixed cell, 4 runs (spin-polarised, cell with vacuum): from 87 s (32 atoms, 25 k-points, 6 steps) to 32 min (96 atoms, 10 k-points, 8 steps) on 16 vCPUs, summing to 53 min.", "r²SCAN single point, 8 runs (spin-polarised): from 61 s (32 atoms, 49 k-points, cell with vacuum) to 19 min (96 atoms, 21 k-points, cell with vacuum) on 16 vCPUs, summing to 54 min.", "Together these used 32 vCPU-hours.", "These runs were for 4 cuts of its faces together."]}}